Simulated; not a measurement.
{"formula": "Cs2LiCrI6", "space_group": "P-3m1", "property": "orbital make-up of the electronic states", "method": {"name": "r²SCAN+U+rVV10 (U = 1 eV on Cr), with Löwdin's projections of the states", "program": "our DFT code", "known_error": "In our tests on eleven compounds of Cr to Ni, VASP's U, which acts on other orbitals than our DFT code's, gave the d states 1 to 9 points more of the valence edge, in one made the lowest empty state another band's, and moved the d states' centre up by up to 0.4 eV and the anion's p down by up to 0.6 in the five where those were compared, while another choice of orbitals often changes a share by 10 to 60% of itself."}, "notes": ["Our DFT code projects the states on free atoms' orbitals, made orthogonal by Löwdin's method, and our own script averages over energy, so counts and shares are approximate.", "A shell's centre is the mean energy of the middle 80% of its filled states, over all its element's atoms, and its marks are the means around their 10% and 90% points. Its count includes its share of the bonds, so a formally empty shell has one too.", "Energies are from the valence-band top, and states are counted down to −17 eV. A shell may have gaps between its marks, so its centre is a mean and needn't be a level. Weight in a distant band can pull a mark far out, and the centre too.", "The U lowers the filled states of the shell that it acts on and raises the empty ones, so these figures depend on its size.", "The shares of the highest filled and the lowest empty state are means over any states that are degenerate with them. Those within 0.3 eV can differ, since a flatter band nearby can outweigh that state.", "The rest of the states lies in shells that aren't named, such as most elements' outer s, or in no orbital, as between the atoms. Most metals' empty p shells aren't projected on, so their neighbours' counts and shares take in part of that weight.", "The empty d shell of Cs isn't projected on, so the other atoms' shares take in part of that weight.", "These states are calculated without spin–orbit coupling, which would split Cs 5p and I 5p.", "The remaining notes are on the crystal's structure and ground state.", "In our tests on five chlorides and bromides, the gap in r²SCAN with a U was up to 1.5 eV too narrow.", "r²SCAN+U+rVV10 can choose the wrong magnetic order, or give one to a crystal that really has none."], "values": {"filled_shells": {"Cs 5p": {"electrons_per_atom": 6.0, "centre_eV": -7.63, "lower_mark_eV": -7.7, "upper_mark_eV": -7.6}, "Cr 3d": {"electrons_per_atom": 4.7, "centre_eV": -2.39, "lower_mark_eV": -3.4, "upper_mark_eV": -1.1}, "I 5p": {"electrons_per_atom": 5.5, "centre_eV": -1.58, "lower_mark_eV": -3.1, "upper_mark_eV": -0.4}}, "shares_within_0.3_eV_of_the_valence_band_top_percent": {"I 5p": 99, "Cr 3d": 1, "the rest": 1}, "shares_within_0.3_eV_of_the_conduction_band_bottom_percent": {"Cr 3d": 48, "I 5p": 47, "the rest": 6}, "shares_of_the_highest_filled_state_percent": {"I 5p": 100}, "shares_of_the_lowest_empty_state_percent": {"Cr 3d": 51, "I 5p": 42, "the rest": 7}}, "structure": {"cell": {"a": 8.036, "c": 6.849}, "sites": [["Cs", "2d", "1/3", "2/3", 0.2556], ["Li", "1a", 0, 0, 0], ["Cr", "1b", 0, 0, 0.5], ["I", "6i", 0.1626, 0.8374, 0.7326]], "relaxed_in": "r²SCAN+U+rVV10 (U = 1 eV on Cr)", "starting_structure": "a calculated one, made by putting other elements into a structure from the Materials Project or the Crystallography Open Database and relaxing it with the learned potential PET-OMat"}, "ground_state": {"method": "r²SCAN+U+rVV10", "program": "our DFT code", "energy_above_hull_meV_per_atom": 0, "magnetic_order": "antiferromagnetic"}, "notes_on_the_results": {"notes": ["The highest energy at which Cs 5p holds most of the states is −7.56 eV, and the next band begins 3.45 eV above that."]}, "run_times": {"this_property": ["Our DFT code, r²SCAN+U+rVV10 single point with density of states (20 atoms, 4×4×4 k-mesh, 8×8×8 k-mesh for the density of states, spin-polarised): 9.8 min on 16 vCPUs (Intel Xeon)."]}}